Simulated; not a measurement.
{"formula": "C10H23NO4", "space_group": "P-1", "property": "effective masses", "method": {"name": "r²SCAN+rVV10 without spin–orbit coupling or phonons, as the bare bands' conductivity masses, averaged over each edge's carriers at 300 K", "program": "The DFT code and BoltzTraP2 26.3.1"}, "notes": ["A carrier's mass is the harmonic mean over directions.", "The distance to the next band is the least at one k-point, among the states within 0.1 eV of the edge.", "A density-of-states mass gives the effective density of states at 300 K, and can lie under the conductivity mass where a band isn't parabolic.", "Values are capped at 50 mₑ. A heavier mass is only rough, and the interpolation's noise can make it far too light.", "Coordinates of k are in the reciprocal axes of the conventional cell.", "The remaining notes are on the crystal's structure and ground state.", "In a crystal of molecules, the gap in r²SCAN+rVV10 was typically 35 to 45% narrower than by G₀W₀ in our tests."], "values": {"electron_mass_mₑ": 3.7, "electron_masses_by_direction_mₑ": {"at 24° from [110]": 1.9, "at 11° from [1−10]": 3.5, "normal to the ab plane": "over 50"}, "electron_density_of_states_mass_mₑ": 4.2, "effective_density_of_conduction_states_at_300_K_per_cm3": 2.1e+20, "conduction_bottom_at": "zone-boundary point k = (0, 0.5, 0.5)", "distance_to_the_next_conduction_band_eV": 0.14, "hole_mass_mₑ": "over 50", "hole_masses_by_direction_mₑ": {"at 15° from the normal to the ac plane": 44, "at 13° from a": "over 50", "at 2° from the normal to the ab plane": "over 50"}, "hole_density_of_states_mass_mₑ": 23, "effective_density_of_valence_states_at_300_K_per_cm3": 2.8e+21, "valence_top_at": "near k = (0.15, 0.35, −0.3)", "distance_to_the_next_valence_band_eV": 0.01}, "structure": {"cell": {"a": 6.2, "b": 7.812, "c": 11.969, "alpha": 80.99, "beta": 84.3, "gamma": 84.71}, "sites": [["C", "2i", 0.0207, 0.1415, 0.2715], ["C", "2i", 0.1246, 0.6847, 0.8945], ["C", "2i", 0.1514, 0.6761, 0.5052], ["C", "2i", 0.204, 0.7178, 0.3891], ["C", "2i", 0.256, 0.6131, 0.7064], ["C", "2i", 0.3082, 0.67, 0.582], ["C", "2i", 0.353, 0.8808, 0.7703], ["C", "2i", 0.4151, 0.7554, 0.3484], ["C", "2i", 0.4275, 0.2498, 0.5758], ["C", "2i", 0.4806, 0.2927, 0.4599], ["H", "2i", -0.0121, 0.6055, 0.8988], ["H", "2i", -0.0117, 0.6422, 0.5368], ["H", "2i", 0.0295, 0.8313, 0.1177], ["H", "2i", 0.0198, 0.9218, 0.6423], ["H", "2i", 0.0816, 0.0465, 0.2161], ["H", "2i", 0.0838, 0.792, 0.9426], ["H", "2i", 0.0834, 0.7186, 0.3292], ["H", "2i", 0.1414, 0.2349, 0.27], ["H", "2i", 0.1269, 0.5242, 0.7223], ["H", "2i", 0.1821, 0.2685, 0.8882], ["H", "2i", 0.1862, 0.5836, 0.1527], ["H", "2i", 0.2668, 0.6062, 0.9252], ["H", "2i", 0.2621, 0.2243, 0.6081], ["H", "2i", 0.2882, 0.9876, 0.8154], ["H", "2i", 0.3042, 0.0707, 0.0239], ["H", "2i", 0.3566, 0.3354, 0.0218], ["H", "2i", 0.3887, 0.8717, 0.0487], ["H", "2i", 0.3993, 0.5493, 0.7459], ["H", "2i", 0.3569, 0.3031, 0.4006], ["H", "2i", 0.4018, 0.9298, 0.6823], ["H", "2i", 0.4306, 0.5928, 0.1086], ["H", "2i", 0.4569, 0.7849, 0.2576], ["H", "2i", 0.4887, 0.8081, 0.8119], ["O", "2i", 0.0579, 0.2601, 0.8409], ["O", "2i", 0.2606, 0.9551, 0.0613], ["O", "2i", 0.321, 0.5091, 0.1447], ["O", "2i", 0.3896, 0.2715, 0.9582], ["N", "2i", 0.1782, 0.7608, 0.7735]], "relaxed_in": "r²SCAN+rVV10", "starting_structure": "a measured one from the Crystallography Open Database"}, "ground_state": {"method": "r²SCAN+rVV10", "program": "dft", "energy_above_hull_meV_per_atom": 107, "magnetic_order": "none"}, "notes_on_the_results": {"notes": ["The conduction band comes within 0.02 eV of its bottom at the zone-boundary point k = (0, 0.5, 0) too.", "Electrons, whose edge lies at the zone-boundary point k = (0, 0.5, 0.5): 1.91 mₑ at 24° from [110], 3.47 at 11° from [1−10] and 2300 normal to the ab plane, with a harmonic mean of 3.69. Their band comes within 0.02 eV of that edge at the zone-boundary point k = (0, 0.5, 0), where the gap counts as direct. Their density-of-states mass, with all bands and valleys, is 4.18 mₑ. At the edge's own wavevector, the next band lies 0.31 eV higher. Among the states within 0.1 eV of the edge, that vertical distance falls to about 0.14 eV.", "The valence band comes within 0.02 eV of its top at the zone-boundary point k = (0, 0.5, 0) too.", "Holes, whose edge lies at a point near k = (0.15, 0.35, −0.3): 44.4 mₑ at 15° from the normal to the ac plane, 55 at 13° from a and 1000 at 2° from the normal to the ab plane, with a harmonic mean of 72. Their band comes within 0.02 eV of that edge at the zone-boundary point k = (0, 0.5, 0), where the gap counts as direct. Their density-of-states mass, with all bands and valleys, is 22.9 mₑ. At the edge's own wavevector, the next band lies 0.05 eV lower. Among the states within 0.1 eV of the edge, that vertical distance falls to about 0.01 eV.", "The remaining notes are on the crystal's structure and ground state.", "Its volume ends 6% smaller than in the measured structure from which it began. The calculation leaves out thermal and zero-point expansion."], "on_the_method": {"known_error": "We have no test on crystals of molecules or on bands as narrow as its electrons' and holes', whose masses depend strongly on the functional, and whose real carriers often hop as small polarons."}}, "run_times": {"this_property": ["r²SCAN+rVV10 single point with band energies, 5 runs (76 atoms, 18 k-points): from 12 s (bands at 1 k-point) to 95 s (bands at 320 k-points) on 16 vCPUs (Intel Xeon), summing to 4.6 min.", "BoltzTraP2, band interpolation and Boltzmann transport (76 atoms, 7 bands, 289 irreducible k-points): 3 s on 4 vCPUs (AMD EPYC).", "Together these used 73 vCPU-minutes."]}}